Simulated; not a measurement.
{"formula": "InVO4", "space_group": "P2/c", "property": "vacancy", "of": {"defect": "O vacancy", "site": ["O", "4g", 0.2897, 0.4032, 0.0441], "charge": 0}, "method": {"name": "r²SCAN supercell, relaxed in a fixed cell", "program": "dft", "known_error": "In 25 pure metals the vacancy's energy was 0.3 eV from the measured one on average and up to 1.1 eV off, and O's in twelve oxides 0.8 eV and up to 1.9; no alloy or metallic compound was checked, and of magnetic compounds only two oxides, whose O vacancies were 0.3 and 0.9 eV too high."}, "notes": ["It is in a supercell of 96 atoms that repeats every 11.0 Å.", "In the compound the chemical potential of O is at most its element's, and wherever it is lower, the vacancy costs less by as much.", "Only the neutral defect was calculated, though in a crystal with a gap a charged one may cost less.", "An element's sites are numbered in the order in which the structure lists them.", "The remaining notes are on the crystal's structure and ground state.", "A real form can lie above another if it is made at high pressure or temperature. DFT can also misrank two forms, as r²SCAN puts rutile above anatase, and hcp Co above bcc.", "The gap in r²SCAN is typically 20 to 30% too narrow, by our tests."], "structure": {"cell": {"a": 4.737, "b": 5.632, "c": 4.942, "beta": 92.15}, "sites": [["In", "2e", 0, 0.2005, 0.25], ["V", "2f", 0.5, 0.6809, 0.25], ["O", "4g", 0.2515, 0.1235, 0.611], ["O", "4g", 0.2897, 0.4032, 0.0441]], "relaxed_in": "r²SCAN", "starting_structure": "a calculated one from the Materials Project"}, "values": {"formation_energy_with_its_atom_put_in_its_element_eV": 3.49, "the_same_with_no_atom_moved_eV": 4.18, "element_as": "O₂ molecules", "change_of_net_moment_muB": 2.0}, "ground_state": {"method": "r²SCAN", "program": "dft", "energy_above_hull_meV_per_atom": 57, "magnetic_order": "none"}, "notes_on_the_results": {"notes": ["Of the sites that DFT relaxed, the cheapest is O2.", "Relaxing moves the nearest atoms: 2 V by 0.12 to 0.28 Å outwards; 1 In by 0.25 Å outwards. The only distance that shortens by 0.4 Å or more, to under 3.6 Å, is O–O, from 3.80 to 3.37 Å.", "The largest moments of single atoms, up to 0.5 μB, are on 1 V at 4.3 Å and 1 V at 5.6 Å from the empty site. No start put an electron on a chosen atom, so other placements may be lower. The crystal's gap in r²SCAN is 1.98 eV, and the vacancy leaves 2.0 electrons in levels about 0.1 eV under the conduction band. In so small a cell, the vacancy's energy can lie 0.5 eV from a lone one's.", "A learned potential (PET-OMat) gave DFT its first guesses, and found no other low minimum by pushing the atoms around this vacancy. From the undistorted crystal, DFT reached the same energy. Also relaxed: O1 from its first guess, 0.06 eV higher (its largest move is V's 0.55 Å and its highest filled level lies about 1.8 eV above the valence band); O1 from the undistorted crystal, 0.59 eV higher (its largest move is V's 0.45 Å and its highest filled level lies about 1.7 eV above the valence band).", "The remaining notes are on the crystal's structure and ground state.", "The crystal lies 57 meV per atom above another structure of this formula, a measured one (COD 2106117) in space group Cmcm."]}, "run_times": {"this_property": ["The learned potential PET-OMat, relaxations of a supercell with a vacancy (95 atoms, 2 defect positions): 1.9 min on 16 vCPUs (AMD EPYC).", "r²SCAN relaxation in a fixed cell, 7 runs (9 k-points): from 59 s (96 atoms, 6 steps) to 5.8 min (95 atoms, spin-polarised, 13 steps) on 16 vCPUs (AMD EPYC), summing to 18 min.", "r²SCAN single point, 16 runs (95 atoms, spin-polarised): from 68 s (9 k-points) to 2.6 min (16 k-points) on 16 vCPUs (AMD EPYC), summing to 28 min.", "r²SCAN single point, 2 runs (12 atoms): 8 s (72 k-points) and 11 s (128 k-points) on 4 vCPUs (AMD EPYC).", "Together these used 13 vCPU-hours.", "Its runs, timed or not, include those on the perfect crystal, but not any shared ones behind its element's energy."]}}